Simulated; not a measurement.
{"formula": "AgBiCr2O8", "space_group": "P-3m1", "property": "spin–orbit splittings at the band edges", "method": {"name": "r²SCAN with spin–orbit coupling", "program": "dft", "known_error": "In our tests on 11 semiconductors with no atom heavier than tellurium, r²SCAN's split-off energies were typically 5% under the measured ones (in Carrier and Wei, arXiv:cond-mat/0403409), while its gaps are usually too narrow, and its spin splittings have had only one test against measurement (Sakano et al., arXiv:1205.3005)."}, "notes": ["The bands, and so the gap, were made self-consistent with spin–orbit coupling, with no atom moved.", "The crystal has an inversion, which with time reversal keeps every level twofold, so no band's spins are split.", "The remaining notes are on the crystal's structure and ground state.", "The gap in r²SCAN is typically 20 to 30% too narrow, by our tests.", "With spin–orbit coupling a gap in r²SCAN is usually too narrow, so it needn't be nearer the real one than the gap without."], "caution": "The crystal's structure or ground state is in some doubt; see the notes after the results.", "values": {"r²SCAN_gap_without_the_coupling_eV": 1.86, "r²SCAN_gap_with_the_coupling_eV": 1.7, "valence_top_at": "Γ", "conduction_bottom_at": "H", "valence_spin_splitting_meV": 0, "valence_spin_splitting_coefficient_α_eV_Å": 0, "conduction_spin_splitting_meV": 0, "conduction_spin_splitting_coefficient_α_eV_Å": 0}, "structure": {"cell": {"a": 5.76, "c": 6.642}, "sites": [["Ag", "1a", 0, 0, 0], ["Bi", "1b", 0, 0, 0.5], ["Cr", "2d", "1/3", "2/3", 0.1905], ["O", "2d", "1/3", "2/3", 0.9528], ["O", "6i", 0.1745, 0.8255, 0.2702]], "relaxed_in": "r²SCAN", "starting_structure": "a calculated one from the Alexandria database"}, "ground_state": {"method": "r²SCAN", "program": "dft", "energy_above_hull_meV_per_atom": 53, "magnetic_order": "none"}, "notes_on_the_results": {"notes": ["Without the coupling, neither edge is a threefold level that lies clear of the other bands, so no split-off energy is given.", "The remaining notes are on the crystal's structure and ground state.", "The crystal lies 53 meV per atom above another structure of this formula, a measured one (COD 2105338) in space group I-4."]}, "run_times": {"this_property": ["r²SCAN+SOC single point with band energies (12 atoms, 4×4×4 k-mesh, with a search for the band edges over many further k-points): 11 s on 16 vCPUs (AMD EPYC)."]}}